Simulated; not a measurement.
{"formula": "Hf3Zr3CuSb2", "space_group": "P-62m", "property": "relaxed structure and formation energy", "method": {"name": "r²SCAN", "program": "dft", "known_error": "On compounds other than oxides and halides in our tests, it missed measured formation enthalpies by 0.06 eV per atom and volumes by 1.6% on average. Its competing phases and elements may have used any of our builds. Put on one zero, their energies agreed within 0.13 meV per atom in nine of ten, but about one magnetic run in fifty ended in another state."}, "notes": ["A learned potential took the relaxation's first steps, and DFT finished it. No distortion of lower symmetry was looked for, except any that an order of spins or orbitals brings, so the crystal may be unstable against one.", "The values with spin–orbit coupling rest on a further run, with no atom moved. All the others leave it out.", "The hull is built from a list of measured and predicted phases of these elements, in the same method. Most of those were relaxed by a learned potential and then loosely by DFT, which in a few left the potential's cell as it was.", "In our tests the cohesive energies of 22 transition metals missed by 0.4 eV per atom on average, and a compound carries its elements' errors in proportion.", "The states at the Fermi level are averaged over about 0.1 eV.", "The formation energy is relative to hcp Hf, ω-Zr (lower in r²SCAN than its usual form), fcc Cu and rhombohedral Sb.", "Our list of phases has no other structure of this formula, so none was compared."], "structure": {"cell": {"a": 7.658, "c": 3.752}, "sites": [["Hf", "3f", 0.2391, 0, 0], ["Zr", "3g", 0.5974, 0, 0.5], ["Cu", "1b", 0, 0, 0.5], ["Sb", "2c", "1/3", "2/3", 0]], "relaxed_in": "r²SCAN", "before_relaxation": {"source": "a calculated one from the Open Quantum Materials Database", "space_group": "P-62m", "cell": {"a": 7.693, "c": 3.743}, "sites": [["Hf", "3f", 0.2405, 0, 0], ["Zr", "3g", 0.5982, 0, 0.5], ["Cu", "1b", 0, 0, 0.5], ["Sb", "2c", "1/3", "2/3", 0]]}}, "values": {"formation_energy_eV_per_atom": -0.568, "energy_above_hull_meV_per_atom": 0, "cohesive_energy_eV_per_atom": 5.58, "band_gap_eV": 0.0, "states_at_fermi_level_per_eV_per_atom": 0.63, "unenhanced_sommerfeld_coefficient_mJ_per_K2_per_mol_of_atoms": 1.48, "density_g_per_cm3": 9.73, "volume_Å3_per_atom": 21.17, "magnetic_order": "none", "formation_energy_with_spin_orbit_eV_per_atom": -0.568, "band_gap_with_spin_orbit_eV": 0.0, "states_at_fermi_level_with_spin_orbit_per_eV_per_atom": 0.63, "dimensions_of_bonding": 3, "is_polar": false, "nearest_neighbours_Å": {"Hf–Cu": 2.62, "Hf–Sb": 2.98, "Zr–Sb": 2.99}, "neighbours": {"Hf": "2 Cu at 2.62 Å (91° apart), 2 Sb at 2.98 Å, 4 Hf (2 at 3.17 and 2 at 3.75 Å) and 6 Zr (4 at 3.28 and 2 at 3.32 Å)", "Zr": "4 Sb at 2.99 Å, 1 Cu at 3.08 Å, 6 Hf (4 at 3.28 and 2 at 3.32 Å) and 2 Zr at 3.75 Å", "Cu": "6 Hf at 2.62 Å and 3 Zr at 3.08 Å", "Sb": "3 Hf at 2.98 Å and 6 Zr at 2.99 Å"}, "shortest_distances_of_other_pairs_Å": {"Cu–Cu": 3.75, "Sb–Sb": 3.75}, "lowest_mixture_of_other_formulas": [{"formula": "Zr5CuSb3", "space_group": "P6_3/mcm", "share_of_atoms": 0.6, "formation_energy_eV_per_atom": -0.776, "structure_is_from": "the Materials Project"}, {"formula": "Hf", "share_of_atoms": 0.178}, {"formula": "Hf2Cu", "space_group": "I4/mmm", "share_of_atoms": 0.133, "formation_energy_eV_per_atom": -0.153, "structure_is_from": "the Materials Project"}, {"formula": "Hf3Sb", "space_group": "I-4", "share_of_atoms": 0.089, "formation_energy_eV_per_atom": -0.439, "structure_is_from": "the Materials Project"}], "energy_above_that_mixture_meV_per_atom": -43}, "notes_on_the_results": {"notes": ["The relaxed crystal is itself among the listed phases, one from OQMD.", "No lower state came from starting with parallel or opposed spins."]}, "run_times": {"relaxation_and_ground_state": ["The learned potential PET-MAD, first guess at the structure, which DFT may not use (9 atoms): 11 s on 4 vCPUs (AMD EPYC).", "r²SCAN single point, 9 runs: from 15 s (9 atoms, 250 k-points, light settings) to 47 s (18 atoms, 5×5×5 k-mesh, spin-polarised, light settings) on 4 vCPUs (AMD EPYC), summing to 3.7 min.", "r²SCAN single point, 3 runs (18 atoms, spin-polarised, light settings): from 30 s (5×5×5 k-mesh) to 48 s (180 k-points) on 16 vCPUs (AMD EPYC), summing to 1.9 min.", "r²SCAN relaxation (9 atoms, 250 k-points, 5 steps): 30 s on 4 vCPUs (AMD EPYC).", "r²SCAN single point with band energies (9 atoms, 275 k-points, bands at 132 k-points): 15 s on 16 vCPUs (AMD EPYC).", "r²SCAN single point with density of states (9 atoms, 128 k-points, 1,024-point k-mesh for the density of states): 22 s on 4 vCPUs (AMD EPYC).", "r²SCAN+SOC single point with density of states (9 atoms, 128 k-points, 1,024-point k-mesh for the density of states): 36 s on 16 vCPUs (AMD EPYC).", "Together these used 64 vCPU-minutes."]}}